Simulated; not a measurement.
{"reaction": "IrCp(C2H4)2 + NH3 → Ir(NH2)(C2H4)2 + CpH", "what": "Exchange of Cp in (cyclopentadienyl)bis(ethylene)iridium with NH3, in the gas", "ligands": {"Cp": "cyclopentadienyl", "C2H4": "ethylene", "NH2": "amido"}, "about": "Each species is calculated as one uncharged molecule in vacuum, in its lowest form found, whatever its form in a real solid, liquid or vapour. Molecules are chosen to fill series, and some have never been made.", "series": ["Exchange of Cp in MCp(C2H4)2 with NH3, in the gas", "Exchange of X in Ir(C2H4)2X with NH3, in the gas"], "method": {"program": "The DFT code, in Gaussian basis sets, with all electrons and scalar relativity (X2C).", "structures": "Shapes, conformers and spins were searched with the learned potential OrbMol-v2. The lowest few of each spin were then relaxed in PBE0-D3(BJ), which also gave the harmonic vibrations. That used x2c-TZVPPall on C and H, and the energies' basis on other atoms.", "energies": "Single points on those structures, each with a search for lower electronic states, in x2c-TZVPPall (quadruple zeta from K on) with added diffuse functions, and with no counterpoise correction. Open shells are unrestricted, and so is a singlet where that lowers it. Each species has the spin that is lowest in ωB97M-V, which is the main method. ωB97M(2) is a double hybrid. Its second-order term can fail badly for a partly filled d shell, above all in the first row.", "CCSD(T)": "On restricted Hartree–Fock orbitals, in x2c-TZVPPall, plus MP2's change on going to x2c-QZVPPall with added diffuse functions. Hf to Hg instead have cc-pwCVTZ-PP and cc-pwCVQZ-PP, with core potentials. The valence is correlated, with any shells just under it, and the rest is frozen. It isn't extrapolated to a complete basis.", "thermal_terms": "An ideal gas at 1 bar, of rigid rotors with PBE0-D3(BJ)'s unscaled harmonic vibrations. The entropy of modes under about 100 cm⁻¹ is damped by Grimme's formula. Only one conformer counts, so entropies and free energies of floppy molecules are rough. All the methods share these terms, and the spin–orbit shift.", "charges_and_bond_orders": "Intrinsic charges and spin populations come from the DFT code's own form of intrinsic atomic orbitals, and bond orders are Wiberg–Mayer indices in similar orbitals.", "spin_orbit_coupling": "Its shift is that of self-consistent two-component PBE0, in a triple-zeta basis with spin–orbit core potentials on heavy atoms. A light degenerate radical has its first-order lowering instead, and a free F, Cl or Br atom has its hydride's shift plus that lowering (an atom's from the DFT code's built-in PBE atom)."}, "check_against_measurements": "This reaction counts as unchecked, as the check had too few cases like it. On 30 measured exchange enthalpies (nearly all the mean, per ligand, of replacing all of a centre's halides, methyls or hydrides with HF or water), ωB97M-V is off by a mean of 5 kJ/mol (11%), and passes the marks that were set beforehand.", "check_of_the_search": "Of 139 random reactions that were searched again, with 2.5 times the effort and other random starts, 0 of 263 species and 2 of 32 saddles came out over 4 kJ/mol lower. The largest fall in a barrier was 41 kJ/mol (13%). The reaction enthalpies moved by a mean of 0.1 kJ/mol (0.04%). That leaves out 1 whose repeat hadn't ended.", "products_less_reactants": {"enthalpy_at_298_K_kJ_per_mol": {"ωB97M-V": 226.8, "PBE0-D3(BJ)": 217.7, "r²SCAN-D4": 202.1, "ωB97M(2)": 245.6, "CCSD(T)": 221.4}, "agreement": "The 5 values agree on its sign. They span 44 kJ/mol, or 19% of ωB97M-V's.", "its_parts_kJ_per_mol": {"ωB97M-V electronic energy": 233.4, "spin–orbit shift": -1.8, "PBE0-D3(BJ) zero-point energy": -2.5, "heating to 298 K": -2.2}, "PBE0-D3(BJ)_entropy_at_298_K_J_per_mol_K": 38, "ωB97M-V_Gibbs_energy_at_1_bar_kJ_per_mol": {"298 K": 216, "500 K": 207, "700 K": 199}, "D3(BJ)_dispersion's_part_of_PBE0's_value_kJ_per_mol": 13.6}, "barrier": {"path": "One step, in the reactant's spin, in which one molecule of the co-reactant binds to the centre, and passes a hydrogen to the leaving ligand's donor atom. No other mechanism was searched, and one may be faster. Any complex of the two reactants isn't calculated here. Where a Lewis acid meets a base such as NH3 or H2O, the barrier from their complex can be higher by 100 kJ/mol or more.", "search": "It's the lowest found in 32 tries with the learned potential OrbMol-v2, refined in PBE0-D3(BJ). It was followed downhill to both sides in PBE0-D3(BJ) too.", "check_against_measurements": "This kind of step is unchecked, as the check had no such case. A check on 9 measured activation energies (of β-hydride elimination from alkyls of B, Al and Ga, and of the decay of SiH4, Si2H6 and GeH4) missed its marks, as only 5 gave a saddle in PBE0. With ωB97M-V added for such saddles, 9 of the same cases give one, and ωB97M-V is off by a mean of 10 kJ/mol (6.3%), and most on Si2H6, whose saddle lies under its products. Its changes between like molecules are 83% off, and too few are clear for a verdict.", "notes": ["In enthalpy the saddle lies below the separate products, so parting those takes more than this barrier."], "from_the_separate_reactants_to_the_saddle_without_tunnelling": {"enthalpy_at_298_K_kJ_per_mol": {"ωB97M-V": 165.8, "PBE0-D3(BJ)": 143.2, "r²SCAN-D4": 120.3, "ωB97M(2)": 163.7, "CCSD(T)": 154.8}, "agreement": "The 5 values agree on its sign. They span 46 kJ/mol, or 27% of ωB97M-V's.", "its_parts_kJ_per_mol": {"ωB97M-V electronic energy": 172.7, "spin–orbit shift": -0.5, "PBE0-D3(BJ) zero-point energy": -0.4, "heating to 298 K": -6.0}, "PBE0-D3(BJ)_entropy_at_298_K_J_per_mol_K": -169, "ωB97M-V_Gibbs_energy_at_1_bar_kJ_per_mol": {"298 K": 216, "500 K": 250, "700 K": 284}, "D3(BJ)_dispersion's_part_of_PBE0's_value_kJ_per_mol": -13.3}, "saddle_in_PBE0-D3(BJ)": {"imaginary_wavenumber_cm⁻¹": 782, "breaking": [{"bond": "N–H", "length_Å": 1.491, "order": 0.3}, {"bond": "Ir–C", "length_Å": 3.135, "order": 0.03}], "forming": [{"bond": "C–H", "length_Å": 1.243, "order": 0.56}, {"bond": "Ir–N", "length_Å": 2.039, "order": 0.55}], "moving_hydrogen's_intrinsic_charge_e": 0.24, "centre's_intrinsic_charge_e": 0.77, "atoms_Å": "Ir 0.000 0.000 0.000; C 2.275 1.135 1.834; C 1.391 0.982 2.975; C 0.669 -0.165 2.851; C 1.146 -0.903 1.700; C 2.127 -0.115 1.076; H 3.249 1.606 1.925; H 1.239 1.740 3.731; H -0.131 -0.492 3.500; H 1.037 -1.971 1.594; H 2.829 -0.465 0.331; C -1.031 -1.877 0.150; C 0.065 -1.982 -0.725; H -2.029 -1.822 -0.271; H -1.001 -2.309 1.142; H -0.092 -2.035 -1.796; H 0.979 -2.471 -0.403; C -1.136 0.411 -1.747; C -1.863 0.780 -0.600; H -1.409 -0.490 -2.285; H -0.657 1.164 -2.362; H -1.940 1.825 -0.315; H -2.695 0.175 -0.263; N 0.621 1.942 -0.008; H 1.571 1.889 1.139; H -0.089 2.638 -0.213; H 1.353 2.067 -0.699"}}, "rates": {"method": "Transition-state theory for this one path, with no tunnelling or recrossing, for a free precursor molecule in 100 Pa of the co-reactant. It's capped where the step or its reverse would outrun the collisions of hard spheres 5 Å across. Where the two bind by over about 90 kJ/mol, most of the precursor can be held as their complex, and reacts more slowly than this. It's the forward rate alone, in the high-pressure limit, so a small molecule at a reactor's pressure can be far slower, and a surface far faster. The rates aren't checked against measurements, and an error of 10 kJ/mol changes one 8-fold at 300 °C. The methods share their entropies, whose error can be tenfold too, and isn't in the spread.", "200 °C": {"log10_of_the_rate_per_s": {"ωB97M-V": -17.1, "PBE0-D3(BJ)": -15.3, "r²SCAN-D4": -13.6, "ωB97M(2)": -18.4, "CCSD(T)": -15.9}, "spread_across_methods_in_powers_of_ten": 4.8, "in_ωB97M-V": {"set_by": "the saddle", "ΔH_kJ_per_mol": 166, "log10_of_the_prefactor_of_exp(−ΔH/RT)_per_s": 1.2}}, "300 °C": {"log10_of_the_rate_per_s": {"ωB97M-V": -13.8, "PBE0-D3(BJ)": -11.8, "r²SCAN-D4": -9.7, "ωB97M(2)": -13.7, "CCSD(T)": -12.8}, "spread_across_methods_in_powers_of_ten": 4.2, "in_ωB97M-V": {"set_by": "the saddle", "ΔH_kJ_per_mol": 166, "log10_of_the_prefactor_of_exp(−ΔH/RT)_per_s": 1.3}}, "400 °C": {"log10_of_the_rate_per_s": {"ωB97M-V": -11.5, "PBE0-D3(BJ)": -9.8, "r²SCAN-D4": -8.0, "ωB97M(2)": -11.4, "CCSD(T)": -10.7}, "spread_across_methods_in_powers_of_ten": 3.5, "in_ωB97M-V": {"set_by": "the saddle", "ΔH_kJ_per_mol": 167, "log10_of_the_prefactor_of_exp(−ΔH/RT)_per_s": 1.4}}}, "species": [{"species": "IrCp(C2H4)2", "name": "(cyclopentadienyl)bis(ethylene)iridium", "formula": "C9H13Ir", "spin": "singlet", "spins_tried": ["singlet", "triplet"], "starts_relaxed": {"by the learned potential": 38, "by DFT, until clearly higher": 3}, "in_PBE0-D3(BJ)": {"bonds_to_the_centre": [{"ligand": "Cp", "count": 1, "binds": "by 5 of its 5 possible donor atoms", "distances_Å": {"Ir–C": [2.18, 2.222, 2.247, 2.249, 2.259]}, "sum_of_those_bonds'_orders": 1.27, "ligand's_intrinsic_charge_e": -0.34}, {"ligand": "C2H4", "count": 1, "binds": "by 2 of its 2 possible donor atoms", "distances_Å": {"Ir–C": [2.094, 2.098]}, "sum_of_those_bonds'_orders": 1.2, "ligand's_intrinsic_charge_e": -0.26}, {"ligand": "C2H4", "count": 1, "binds": "by 2 of its 2 possible donor atoms", "distances_Å": {"Ir–C": [2.101, 2.108]}, "sum_of_those_bonds'_orders": 1.17, "ligand's_intrinsic_charge_e": -0.27}], "angles_degrees": {"C2H4–Ir–C2H4": [93], "C2H4–Ir–Cp": [133]}, "centre's_charge_e": {"intrinsic": 0.87, "Bader": 0.6}, "dipole_moment_D": 1.59, "highest_filled_level_eV": -5.93, "orbital_gap_eV": 5.77, "zero_point_energy_kJ_per_mol": 509.7, "entropy_at_298_K_J_per_mol_K": 421, "strongest_harmonic_infrared_bands_[cm⁻¹,km/mol]": [[822, 43], [1214, 33], [3116, 65], [3126, 48], [3209, 60]], "atoms_Å": "Ir 0.000 0.000 0.000; C 2.001 0.464 0.847; C 1.116 1.491 1.262; C 0.096 0.903 2.069; C 0.341 -0.487 2.167; C 1.501 -0.771 1.381; H 2.890 0.589 0.251; H 1.198 2.538 1.015; H -0.727 1.432 2.522; H -0.245 -1.201 2.722; H 1.960 -1.741 1.264; C -0.740 -1.750 -0.880; C 0.437 -1.325 -1.567; H -1.702 -1.642 -1.371; H -0.692 -2.609 -0.217; H 0.356 -0.909 -2.565; H 1.369 -1.855 -1.398; C -0.807 1.264 -1.472; C -1.827 0.897 -0.546; H -0.826 0.835 -2.468; H -0.392 2.266 -1.444; H -2.157 1.622 0.192; H -2.607 0.208 -0.849"}}, {"species": "NH3", "name": "ammonia", "formula": "H3N", "smiles": "N", "spin": "singlet"}, {"species": "Ir(NH2)(C2H4)2", "name": "amidobis(ethylene)iridium", "formula": "C4H10IrN", "spin": "singlet", "spins_tried": ["singlet", "triplet"], "starts_relaxed": {"by the learned potential": 38, "by DFT, until clearly higher": 4}, "in_PBE0-D3(BJ)": {"bonds_to_the_centre": [{"ligand": "NH2", "count": 1, "distances_Å": {"Ir–N": 1.912}, "bond_order": 0.84, "relaxed_force_constant_N_per_m": 368, "ligand's_intrinsic_charge_e": -0.34}, {"ligand": "C2H4", "count": 1, "binds": "by 2 of its 2 possible donor atoms", "distances_Å": {"Ir–C": [2.078, 2.13]}, "sum_of_those_bonds'_orders": 1.13, "ligand's_intrinsic_charge_e": -0.33}, {"ligand": "C2H4", "count": 1, "binds": "by 2 of its 2 possible donor atoms", "distances_Å": {"Ir–C": [2.045, 2.08]}, "sum_of_those_bonds'_orders": 1.45, "ligand's_intrinsic_charge_e": -0.08}], "angles_degrees": {"C2H4–Ir–C2H4": [101], "C2H4–Ir–N": [99, 159]}, "centre's_charge_e": {"intrinsic": 0.75, "Bader": 0.67}, "dipole_moment_D": 0.98, "highest_filled_level_eV": -6.07, "orbital_gap_eV": 4.45, "zero_point_energy_kJ_per_mol": 354.1, "entropy_at_298_K_J_per_mol_K": 378, "strongest_harmonic_infrared_bands_[cm⁻¹,km/mol]": [[501, 20], [648, 71], [668, 89], [1234, 52], [3102, 26]], "atoms_Å": "Ir 0.000 0.000 0.000; N 1.134 0.053 1.538; H 1.475 -0.757 2.043; H 1.202 0.866 2.138; C 0.136 0.231 -2.061; C -1.236 0.141 -1.729; H 0.559 1.211 -2.288; H 0.652 -0.594 -2.542; H -1.778 -0.772 -1.956; H -1.851 1.035 -1.736; C -1.770 -0.718 0.824; C -0.873 -1.783 0.493; H -1.843 -0.411 1.864; H -2.676 -0.561 0.255; H -1.075 -2.412 -0.369; H -0.337 -2.294 1.289"}}, {"species": "CpH", "name": "cyclopentadiene", "formula": "C5H6", "smiles": "C1=CCC=C1", "spin": "singlet"}], "run_times": ["search over shapes, conformers and spins, with the learned potential OrbMol-v2, 4 runs (4 to 23 atoms): 11 to 195 s each on 4 vCPUs (AMD EPYC, Intel Xeon).", "PBE0-D3(BJ) relaxations and vibrations, in the DFT code (23 atoms): 274 s on 16 vCPUs (AMD EPYC).", "single points in four functionals, with PBE0's charges and bond orders, in the DFT code, 2 runs (23 to 27 atoms): 140 to 220 s each on 16 vCPUs (AMD EPYC).", "PBE0-D3(BJ) relaxations and vibrations, in the DFT code, 2 runs (4 to 11 atoms): 7 to 23 s each on 4 vCPUs (AMD EPYC).", "single points in four functionals, with PBE0's charges and bond orders, in the DFT code, 2 runs (4 to 11 atoms): 15 to 40 s each on 4 vCPUs (AMD EPYC).", "PBE0-D3(BJ) relaxations and vibrations, in the DFT code (16 atoms): 595 s on 8 vCPUs (AMD EPYC).", "single points in four functionals, with PBE0's charges and bond orders, in the DFT code (16 atoms): 319 s on 8 vCPUs (AMD EPYC).", "PBE0 single points without and with spin–orbit coupling, in the DFT code, 2 runs (23 to 27 atoms): 19 to 46 s each on 8 vCPUs (AMD EPYC, Intel Xeon).", "CCSD(T) in a triple-zeta basis, and MP2 in a quadruple-zeta one, in the DFT code, 2 runs (23 to 27 atoms): 29 to 54 s each on one H200.", "PBE0 single points without and with spin–orbit coupling, in the DFT code, 3 runs (4 to 16 atoms): 3 to 17 s each on 4 vCPUs (AMD EPYC).", "CCSD(T) in a triple-zeta basis, and MP2 in a quadruple-zeta one, in the DFT code (4 atoms): 3 s on 4 vCPUs (AMD EPYC).", "CCSD(T) in a triple-zeta basis, and MP2 in a quadruple-zeta one, in the DFT code (16 atoms): 243 s on 16 vCPUs (AMD EPYC).", "CCSD(T) in a triple-zeta basis, and MP2 in a quadruple-zeta one, in the DFT code (11 atoms): 24 s on 8 vCPUs (AMD EPYC).", "search for the saddle point, with the learned potential OrbMol-v2 (27 atoms): 724 s on 4 vCPUs (AMD EPYC).", "PBE0-D3(BJ) saddle search and vibrations, in the DFT code (27 atoms): 628 s on 16 vCPUs (AMD EPYC)."]}